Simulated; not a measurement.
{"formula": "Pd8AuIn2", "space_group": "C2/m", "property": "relaxed structure and formation energy", "method": {"name": "r²SCAN", "program": "dft", "known_error": "On alloys and other crystals with few anions or none in our tests, it missed measured formation enthalpies by 0.05 eV per atom and volumes by 1.5% on average. Its competing phases and elements may have used any of our builds. Put on one zero, their energies agreed within 0.13 meV per atom in nine of ten, but about one magnetic run in fifty ended in another state."}, "notes": ["A learned potential took the relaxation's first steps, and DFT finished it. No distortion of lower symmetry was looked for, except any that an order of spins or orbitals brings, so the crystal may be unstable against one.", "The values with spin–orbit coupling rest on a further run, with no atom moved. All the others leave it out.", "The hull is built from a list of measured and predicted phases of these elements, in the same method. Most of those were relaxed by a learned potential and then loosely by DFT, which in a few left the potential's cell as it was.", "In our tests the cohesive energies of 22 transition metals missed by 0.4 eV per atom on average, and a compound carries its elements' errors in proportion.", "The states at the Fermi level are averaged over about 0.1 eV.", "A label such as Pd1 counts that element's sites, in the structure's order.", "The formation energy is relative to fcc Pd (ferromagnetic in r²SCAN, unlike the real metal; the moments lower that metal by about 10 meV per Pd atom), fcc Au and tetragonal In.", "Our list of phases has no other structure of this formula, so none was compared."], "values": {"formation_energy_eV_per_atom": -0.355, "energy_above_hull_meV_per_atom": 36, "cohesive_energy_eV_per_atom": 4.08, "band_gap_eV": 0.0, "states_at_fermi_level_per_eV_per_atom": 0.4, "unenhanced_sommerfeld_coefficient_mJ_per_K2_per_mol_of_atoms": 0.95, "density_g_per_cm3": 12.07, "volume_Å3_per_atom": 15.99, "magnetic_order": "none", "formation_energy_with_spin_orbit_eV_per_atom": -0.355, "band_gap_with_spin_orbit_eV": 0.0, "states_at_fermi_level_with_spin_orbit_per_eV_per_atom": 0.41, "dimensions_of_bonding": 3, "is_polar": false, "nearest_neighbours_Å": {"Pd–In": 2.7, "Pd–Au": 2.73}, "neighbours": {"Pd1": "3 In (2 at 2.76 and 1 at 2.92 Å), 8 Pd at 2.77 to 2.92 Å and 1 Au at 2.81 Å [cuboctahedron]", "Pd2": "3 In (1 at 2.70 and 2 at 2.78 Å), 1 Au at 2.73 Å and 8 Pd at 2.77 to 2.89 Å [cuboctahedron]", "Pd3": "3 In (2 at 2.78 and 1 at 2.83 Å), 7 Pd at 2.79 to 2.89 Å and 2 Au at 2.88 Å [cuboctahedron]", "Pd4": "1 In at 2.72 Å, 9 Pd at 2.75 to 2.92 Å and 2 Au at 2.86 Å [cuboctahedron]", "Au": "12 Pd at 2.73 to 2.88 Å [cuboctahedron]", "In": "10 Pd at 2.70 to 2.92 Å and 2 In at 3.15 Å [cuboctahedron]"}, "shortest_distances_of_other_pairs_Å": {"Au–In": 3.9}, "lowest_mixture_of_other_formulas": [{"formula": "Pd4In", "space_group": "I4/m", "share_of_atoms": 0.455, "formation_energy_eV_per_atom": -0.414, "structure_is_from": "our own calculations"}, {"formula": "Pd3In", "space_group": "I4/mmm", "share_of_atoms": 0.364, "formation_energy_eV_per_atom": -0.503, "structure_is_from": "the Materials Project"}, {"formula": "PdAu", "space_group": "I4_1/amd", "share_of_atoms": 0.182, "formation_energy_eV_per_atom": -0.111, "structure_is_from": "our own calculations"}], "energy_above_that_mixture_meV_per_atom": 36}, "structure": {"cell": {"a": 14.166, "b": 4.09, "c": 6.366, "beta": 107.5}, "sites": [["Pd", "4i", 0.0948, 0, 0.4562], ["Pd", "4i", 0.1769, 0, 0.9099], ["Pd", "4i", 0.3575, 0, 0.807], ["Pd", "4i", 0.4599, 0, 0.2744], ["Au", "2a", 0, 0, 0], ["In", "4i", 0.2792, 0, 0.3421]], "relaxed_in": "r²SCAN", "before_relaxation": {"source": "a calculated one from the Alexandria database", "space_group": "C2/m", "cell": {"a": 14.289, "b": 4.131, "c": 6.435, "beta": 107.49}, "sites": [["Pd", "4i", 0.0946, 0, 0.4564], ["Pd", "4i", 0.1771, 0, 0.9095], ["Pd", "4i", 0.3579, 0, 0.8077], ["Pd", "4i", 0.4597, 0, 0.2745], ["Au", "2a", 0, 0, 0], ["In", "4i", 0.2788, 0, 0.3421]]}}, "notes_on_the_results": {"notes": ["The relaxed crystal is itself among the listed phases, one from Alexandria.", "No lower state came from starting with parallel spins."]}, "run_times": {"relaxation_and_ground_state": ["The learned potential PET-MAD, first guess at the structure, which DFT may not use (11 atoms): 15 s on 4 vCPUs (AMD EPYC).", "r²SCAN single point, 2 runs (11 atoms): 23 s (72 k-points, spin-polarised) and 23 s (200 k-points, light settings) on 4 vCPUs (Intel Xeon).", "r²SCAN single point, 3 runs (11 atoms): from 13 s to 15 s (both of those: 200 k-points, spin-polarised, light settings) on 16 vCPUs (Intel Xeon), summing to 43 s.", "r²SCAN relaxation (11 atoms, 243 k-points, 5 steps): 22 s on 16 vCPUs (Intel Xeon).", "r²SCAN single point with band energies (11 atoms, 270 k-points, bands at 348 k-points): 11 s on 16 vCPUs (AMD EPYC).", "r²SCAN single point with density of states (11 atoms, 135 k-points, 1,080-point k-mesh for the density of states): 10 s on 16 vCPUs (AMD EPYC).", "r²SCAN+SOC single point with density of states (11 atoms, 135 k-points, 1,080-point k-mesh for the density of states): 55 s on 16 vCPUs (AMD EPYC).", "Together these used 42 vCPU-minutes."]}}